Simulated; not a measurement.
{"formula": "Y2GeSi2", "space_group": "Immm", "property": "band gap", "method": {"name": "HSE06, without phonons or spin–orbit coupling", "program": "dft", "known_error": "In our tests HSE06 closed several narrow gaps, of up to 0.3 eV, and an optical one of 0.75 eV. A zero can also be false where the real crystal has a lower symmetry."}, "values": {"band_gap_eV": 0.0}, "structure": {"cell": {"a": 4.017, "b": 6.148, "c": 8.399}, "sites": [["Y", "4i", 0, 0, 0.2752], ["Ge", "2b", 0, 0.5, 0.5], ["Si", "4g", 0, 0.3063, 0]], "relaxed_in": "r²SCAN", "starting_structure": "a calculated one from the Alexandria database"}, "ground_state": {"method": "r²SCAN", "program": "dft", "energy_above_hull_meV_per_atom": 49, "band_gap_eV": 0.0, "magnetic_order": "none"}, "run_times": {"this_property": ["HSE06 single point with band energies (5 atoms, 256 k-points, bands at 7 k-points): 14 s on 16 vCPUs (Intel Xeon)."]}}